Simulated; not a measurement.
{"formula": "Na2CuCrF7", "space_group": "Pnma", "property": "effective masses", "method": {"name": "r²SCAN+U without spin–orbit coupling or phonons, as the bare bands' conductivity masses, averaged over each edge's carriers at 300 K", "program": "The DFT code and BoltzTraP2 26.3.1"}, "notes": ["A carrier's mass is the harmonic mean over directions.", "The distance to the next band is the least at one k-point, among the states within 0.1 eV of the edge.", "The masses are averaged over magnetic domains.", "The moments are held in their order, which a real crystal may have lost at 300 K. Another order, even of nearly the same energy, can halve or double a heavy mass.", "Values are capped at 50 mₑ. A heavier mass is only rough, and the interpolation's noise can make it far too light.", "These masses can depend strongly on the U, and with the same U two codes differed by a quarter in one of our tests. Real carriers in such a crystal may hop as small polarons, which are left out.", "The remaining notes are on the crystal's structure and ground state.", "r²SCAN+U can choose the wrong magnetic order, or give one to a crystal that really has none."], "caution": "Some of these results are doubtful; see the notes after them.", "structure": {"cell": {"a": 10.31, "b": 7.033, "c": 7.535}, "sites": [["Na", "4a", 0, 0, 0], ["Na", "4c", 0.2509, 0.25, 0.2814], ["Cu", "4b", 0, 0, 0.5], ["Cr", "4c", 0.2391, 0.25, 0.7874], ["F", "4c", 0.0035, 0.25, 0.4058], ["F", "4c", 0.1552, 0.25, 0.0167], ["F", "4c", 0.3278, 0.25, 0.5608], ["F", "8d", 0.1223, 0.0494, 0.7333], ["F", "8d", 0.1469, 0.5453, 0.3506]], "relaxed_in": "r²SCAN+U (U = 1 eV on Cr)", "starting_structure": "a calculated one from the Materials Project"}, "values": {"electron_mass_mₑ": "over 50", "electron_masses_by_direction_mₑ": {"along b": "over 50", "along a": "over 50", "along c": "over 50"}, "electron_density_of_states_mass_mₑ": 21, "effective_density_of_conduction_states_at_300_K_per_cm3": 2.4e+21, "distance_to_the_next_conduction_band_of_its_spin_eV": 0.0, "hole_mass_mₑ": "over 50", "hole_masses_by_direction_mₑ": {"along a": "over 50", "along c": "over 50", "along b": "over 50"}, "hole_density_of_states_mass_mₑ": 22, "effective_density_of_valence_states_at_300_K_per_cm3": 2.5e+21, "distance_to_the_next_valence_band_of_its_spin_eV": 0.0}, "ground_state": {"method": "r²SCAN+U", "program": "dft", "energy_above_hull_meV_per_atom": 8, "magnetic_order": "antiferromagnetic"}, "notes_on_the_results": {"notes": ["Electrons: 290 mₑ along b, 510 along a and 570 along c, with a harmonic mean of 420. Their density-of-states mass, with all bands and valleys, is 20.7 mₑ. At the edge's own wavevector, the next band of its spin lies 0.02 eV higher. Among the states within 0.1 eV of the edge, that vertical distance falls to zero.", "Holes: 320 mₑ along a, 390 along c and 440 along b, with a harmonic mean of 380. Their density-of-states mass, with all bands and valleys, is 21.5 mₑ. At the edge's own wavevector, the next band of its spin lies 0.02 eV lower. Among the states within 0.1 eV of the edge, that vertical distance falls to zero.", "The gap of these bands, 1.17 eV, is well under HSE06's, 4.33, but HSE06 can overstate the gaps of such compounds, so either may be the nearer.", "The magnetic cell is twice as large as the crystal's primitive cell. That folds the bands, so the next band can be the same one, brought from another wavevector.", "The remaining notes are on the crystal's structure and ground state.", "In its magnetic order, a distortion shifts atoms by up to 0.02 Å, which is averaged out in the structure that is given.", "The crystal has moments on Cu, which has no U, and in our tests on such compounds the gap in r²SCAN+U was typically a third of HSE06's."], "on_the_method": {"known_error": "We have no test on magnets or on bands as narrow as its electrons' and holes', whose masses depend strongly on the functional and the U, and whose real carriers often hop as small polarons."}}, "run_times": {"this_property": ["r²SCAN+U single point with band energies, 6 runs (88 atoms, 36 k-points, spin-polarised): from 2.9 min (bands at 20 k-points) to 16 min (bands at 160 k-points) on 16 vCPUs (AMD EPYC), summing to 68 min.", "BoltzTraP2, band interpolation and Boltzmann transport (88 atoms, 16 bands, 20 irreducible k-points): 4 s on 4 vCPUs (AMD EPYC).", "Together these used 18 vCPU-hours."]}}